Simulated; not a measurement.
{"formula": "Ta7Cu10Ga34", "space_group": "Cmmm", "property": "relaxed structure and formation energy", "method": {"name": "r²SCAN", "program": "dft", "known_error": "On alloys and other crystals with few anions or none in our tests, it missed measured formation enthalpies by 0.05 eV per atom and volumes by 1.5% on average. Its competing phases and elements may have used any of our builds. Put on one zero, their energies agreed within 0.13 meV per atom in nine of ten, but about one magnetic run in fifty ended in another state."}, "notes": ["A learned potential took the relaxation's first steps, and DFT finished it. No distortion of lower symmetry was looked for, except any that an order of spins or orbitals brings, so the crystal may be unstable against one.", "The values with spin–orbit coupling rest on a further run, with no atom moved. All the others leave it out.", "The hull is built from a list of measured and predicted phases of these elements, in the same method. Most of those were relaxed by a learned potential and then loosely by DFT, which in a few left the potential's cell as it was.", "In our tests the cohesive energies of 22 transition metals missed by 0.4 eV per atom on average, and a compound carries its elements' errors in proportion.", "The states at the Fermi level are averaged over about 0.1 eV.", "A label such as Ta1 counts that element's sites, in the structure's order.", "The formation energy is relative to bcc Ta, fcc Cu and α-Ga.", "Our list of phases has no other structure of this formula, so none was compared."], "values": {"formation_energy_eV_per_atom": -0.173, "energy_above_hull_meV_per_atom": 0, "cohesive_energy_eV_per_atom": 3.92, "band_gap_eV": 0.0, "states_at_fermi_level_per_eV_per_atom": 0.22, "unenhanced_sommerfeld_coefficient_mJ_per_K2_per_mol_of_atoms": 0.53, "density_g_per_cm3": 8.72, "volume_Å3_per_atom": 15.95, "magnetic_order": "none", "formation_energy_with_spin_orbit_eV_per_atom": -0.171, "band_gap_with_spin_orbit_eV": 0.0, "states_at_fermi_level_with_spin_orbit_per_eV_per_atom": 0.23, "dimensions_of_bonding": 3, "is_polar": false, "nearest_neighbours_Å": {"Cu–Ga": 2.48, "Ta–Ga": 2.61}, "neighbours": {"Ta1": "10 Ga (8 at 2.68 and 2 at 2.72 Å) and 2 Cu at 2.85 Å [cuboctahedron]", "Ta2": "9 Ga (1 at 2.63, 4 at 2.72 and 4 at 2.73 Å) and 4 Cu (2 at 2.85 and 2 at 3.08 Å)", "Ta3": "10 Ga at 2.61 to 2.89 Å and 2 Cu at 2.95 Å", "Cu1": "8 Ga (4 at 2.48 and 4 at 2.64 Å) and 4 Cu at 2.79 Å [distorted cuboctahedron]", "Cu2 and Cu4": "8 Ga at 2.65 to 2.69 Å and 2 Ta at 2.85 Å", "Cu3": "8 Ga (4 at 2.53 and 4 at 2.55 Å) and 2 Ta at 3.08 Å", "Cu5": "8 Ga at 2.52 to 3.00 Å, 1 Cu at 2.79 Å and 2 Ta at 2.95 Å", "Ga1": "2 Ta at 2.63 and 2.72 Å and 8 Ga (4 at 2.68 and 4 at 2.84 Å)", "Ga2": "3 Cu (2 at 2.52 and 1 at 2.64 Å), 6 Ga at 2.61 to 3.10 Å and 2 Ta at 2.79 Å", "Ga3": "3 Cu (1 at 2.48 and 2 at 2.54 Å), 5 Ga (1 at 2.50, 2 at 2.75 and 2 at 2.85 Å) and 2 Ta at 2.89 Å", "Ga4": "3 Cu (1 at 2.53, 1 at 2.69 and 1 at 3.00 Å), 2 Ta at 2.66 and 2.72 Å and 6 Ga at 2.78 to 3.08 Å", "Ga5": "2 Ta at 2.61 and 2.68 Å, 2 Cu at 2.67 and 2.77 Å and 6 Ga at 2.68 to 2.87 Å", "Ga6": "2 Cu at 2.55 and 2.65 Å, 6 Ga at 2.66 to 3.08 Å and 2 Ta at 2.70 and 2.73 Å"}, "lowest_mixture_of_other_formulas": [{"formula": "CuGa2", "space_group": "Fm-3m", "share_of_atoms": 0.529, "formation_energy_eV_per_atom": -0.099, "structure_is_by_analogy": true}, {"formula": "Ta5Ga13", "space_group": "Cmmm", "share_of_atoms": 0.353, "formation_energy_eV_per_atom": -0.232, "structure_is_by_analogy": true}, {"formula": "Ta2CuGa3", "space_group": "P6_3/mmc", "share_of_atoms": 0.118, "formation_energy_eV_per_atom": -0.283, "structure_is_from": "Alexandria"}], "energy_above_that_mixture_meV_per_atom": -5}, "structure": {"cell": {"a": 12.159, "b": 23.464, "c": 5.704}, "sites": [["Ta", "2a", 0, 0, 0], ["Ta", "4i", 0, 0.228, 0], ["Ta", "8q", 0.2002, 0.3914, 0.5], ["Cu", "2b", 0.5, 0, 0], ["Cu", "2d", 0, 0, 0.5], ["Cu", "4e", 0.25, 0.25, 0], ["Cu", "4j", 0, 0.2301, 0.5], ["Cu", "8p", 0.163, 0.4163, 0], ["Ga", "4i", 0, 0.1161, 0], ["Ga", "8n", 0, 0.4091, 0.2715], ["Ga", "8o", 0.3447, 0, 0.2809], ["Ga", "16r", 0.1164, 0.3063, 0.2502], ["Ga", "16r", 0.1484, 0.0581, 0.2517], ["Ga", "16r", 0.1579, 0.1769, 0.2672]], "relaxed_in": "r²SCAN", "before_relaxation": {"source": "a calculated one from the Materials Cloud three-dimensional crystals database, as copied in the data set Massive Atomic Diversity", "space_group": "Cmmm", "cell": {"a": 12.129, "b": 23.393, "c": 5.653}, "sites": [["Ta", "2a", 0, 0, 0], ["Ta", "4i", 0, 0.228, 0], ["Ta", "8q", 0.1998, 0.3916, 0.5], ["Cu", "2b", 0.5, 0, 0], ["Cu", "2d", 0, 0, 0.5], ["Cu", "4e", 0.25, 0.25, 0], ["Cu", "4j", 0, 0.2296, 0.5], ["Cu", "8p", 0.1658, 0.4142, 0], ["Ga", "4i", 0, 0.1161, 0], ["Ga", "8n", 0, 0.4094, 0.2698], ["Ga", "8o", 0.3442, 0, 0.2786], ["Ga", "16r", 0.1159, 0.3064, 0.2503], ["Ga", "16r", 0.1481, 0.0581, 0.2523], ["Ga", "16r", 0.1583, 0.1765, 0.2659]]}}, "notes_on_the_results": {"notes": ["The CuGa₂ in the mixture lies 21 meV per atom below a measured form, which is in space group P4/mmm (COD 1524302).", "No lower state came from starting with parallel or opposed spins."]}, "run_times": {"relaxation_and_ground_state": ["The learned potential PET-MAD, first guess at the structure, which DFT may not use (51 atoms): 15 s on 4 vCPUs (AMD EPYC).", "r²SCAN single point, 13 runs: from 19 s (51 atoms, 54 k-points, light settings) to 3.3 min (102 atoms, 3×3×3 k-mesh, spin-polarised, light settings) on 16 vCPUs, summing to 12 min.", "r²SCAN relaxation (51 atoms, 63 k-points, 5 steps): 61 s on 16 vCPUs (Intel Xeon).", "r²SCAN single point with band energies (51 atoms, 64 k-points, bands at 56 k-points): 72 s on 16 vCPUs (AMD EPYC).", "r²SCAN single point with density of states (51 atoms, 32 k-points, 256-point k-mesh for the density of states): 97 s on 16 vCPUs (Intel Xeon).", "r²SCAN+SOC single point with density of states (51 atoms, 32 k-points, 256-point k-mesh for the density of states): 4.6 min on 16 vCPUs (AMD EPYC).", "Together these used 5.6 vCPU-hours."]}}